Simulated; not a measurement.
{"formula": "AgInTeS", "space_group": "Cc", "property": "spin–orbit splittings at the band edges", "method": {"name": "r²SCAN with spin–orbit coupling", "program": "dft", "known_error": "In our tests on 11 semiconductors with no atom heavier than tellurium, r²SCAN's split-off energies were typically 5% under the measured ones (in Carrier and Wei, arXiv:cond-mat/0403409), while its gaps are usually too narrow, and its spin splittings have had only one test against measurement (Sakano et al., arXiv:1205.3005)."}, "notes": ["The bands, and so the gap, were made self-consistent with spin–orbit coupling, with no atom moved.", "Coordinates of k are in the reciprocal axes of the conventional cell.", "The remaining notes are on the crystal's structure and ground state.", "r²SCAN+rVV10 puts Cu's and Ag's filled d levels too high, so such a compound's gap is typically 0.6 to 1.1 eV too narrow, and can close."], "caution": "Some of these results are doubtful; see the notes after them.", "structure": {"cell": {"a": 8.686, "b": 8.733, "c": 7.319, "beta": 124.99}, "sites": [["Ag", "4a", 0, 0.158, 0], ["In", "4a", 0.0338, 0.3859, 0.5003], ["Te", "4a", 0.1425, 0.1167, 0.7463], ["S", "4a", 0.1462, 0.3861, 0.2535]], "relaxed_in": "r²SCAN+rVV10", "starting_structure": "a calculated one from the Open Quantum Materials Database"}, "values": {"r²SCAN_gap_without_the_coupling_eV": 0.68, "r²SCAN_gap_with_the_coupling_eV": 0.62, "valence_top_at": "near k = (0.01, 0, 0.01)", "conduction_bottom_at": "near k = (0.01, 0, 0.01)", "valence_split_off_energy_eV": 0.29, "valence_spin_splitting_meV": 15, "valence_spin_splitting_coefficient_α_eV_Å": 0.75, "conduction_spin_splitting_meV": 14, "conduction_spin_splitting_coefficient_α_eV_Å": 0.85}, "ground_state": {"method": "r²SCAN+rVV10", "program": "dft", "energy_above_hull_meV_per_atom": 34, "magnetic_order": "none"}, "notes_on_the_results": {"notes": ["r²SCAN's gap with the coupling, 0.62 eV, is well under HSE06's with spin–orbit coupling, 1.07, which can make the spin splittings many times too large.", "Without the coupling, the valence edge at Γ has three levels within 232 meV. With it, the second pair of levels there lies 181 meV lower than the first, and the third 427 meV lower. That fits one threefold level which the crystal field has split, with a split-off energy of 295 meV, though the levels' orbitals weren't examined.", "Without the coupling, the conduction edge isn't a threefold level that lies clear of the other bands, so it gets no split-off energy.", "Spins at the valence edge: the band's two branches lie 15 meV apart. The edge lies 0.011 Å⁻¹ from Γ, where time reversal makes them meet, and 3.9 meV higher than the band there. Near Γ they part by 2αk, with a linear coefficient α of 0.75 eV Å roughly along [1 0 2], 0.31 along [0 1 0], and next to nothing at right angles to both. The spins mix Rashba's pattern with Dresselhaus's. Their component along any one axis makes up at most 89% of their squared length, with each direction of k weighted by its splitting squared. But the spin–orbit field that splits the branches keeps less to one axis than the spins do, since they follow it more fully along some axes than along others. The field's share, which is the largest α² over the sum of α² along α's three principal axes, is 86%, and counts as the overall share.", "Spins at the conduction edge: the band's two branches lie 14 meV apart. The edge lies 0.008 Å⁻¹ from Γ, where time reversal makes them meet, and 3.9 meV lower than the band there. Near Γ they part by 2αk, with a linear coefficient α of 0.85 eV Å along [1 0 2], 0.51 along [0 1 0], and next to nothing at right angles to both. The spins circle round the point at right angles to k, in Rashba's pattern. Their component along any one axis makes up at most 74% of their squared length, with each direction of k weighted by its splitting squared."]}, "run_times": {"this_property": ["r²SCAN single point, 2 runs (8 atoms): 16 s (45 k-points) and 40 s (180 k-points) on 4 vCPUs (AMD EPYC).", "r²SCAN single point with band energies (8 atoms, 5×5×5 k-mesh, bands at 171 k-points): 32 s on 16 vCPUs (AMD EPYC).", "r²SCAN single point with band energies (8 atoms, 5×5×5 k-mesh, bands at 5 k-points): 34 s on 4 vCPUs (AMD EPYC).", "r²SCAN+SOC single point with band energies (8 atoms, 75 k-points, with a search for the band edges): 3.5 min on 16 vCPUs (AMD EPYC).", "Together these used 71 vCPU-minutes."]}}